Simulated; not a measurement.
{"formula": "La2Ti2O7", "space_group": "Cmc2_1", "property": "second-order optical susceptibility", "method": {"name": "r²SCAN perturbation theory to third order, for the electrons at low frequency with the ions held", "program": "The DFT code, with our own scripts for the figures over directions", "known_error": "In our tests on 17 crystals with gaps over 1.5 eV in r²SCAN, a main entry was typically 15% from the one measured with infrared light and at worst 3 times it, in NaNO₂, and small entries were far rougher."}, "notes": ["The response has local fields but no excitons, and keeps r²SCAN's own gap, which is about 3.3 eV on its k-mesh, though a mesh can miss the band edges.", "d is half of χ⁽²⁾, in Voigt's notation with x, y and z along a, b and c. Symmetry, and Kleinman's at low frequency, gives the entries that aren't listed, and all change sign in the inverted crystal.", "A powder's d is Kurtz and Perry's root mean square over orientations, which ignores phase matching. The largest d is a size, without its sign.", "The remaining notes are on the crystal's structure and ground state.", "A real form can lie above another if it is made at high pressure or temperature. DFT can also misrank two forms, as r²SCAN puts rutile above anatase, and hcp Co above bcc.", "In a wide-gap oxide of Ti, V, Nb, Ta, Mo or W, the gap in r²SCAN is typically 0 to 15% below the measured edge of absorption, by our tests."], "caution": "The crystal's structure or ground state is in some doubt; see the notes after the results.", "values": {"powder_d_pm_per_V": 6.49, "largest_d_with_pump_and_harmonic_polarised_alike_pm_per_V": 10.8, "light_polarised_for_that_d": "at θ = 40° from z and φ = 0° from x", "d_pm_per_V": {"d33": 9.21, "d31": 7.02, "d32": -1.24}, "refractive_indices_for_light_polarised": {"along a": 2.318, "along b": 2.217, "along c": 2.275}, "miller_ratio_pm_per_V": 0.091}, "structure": {"cell": {"a": 3.907, "b": 25.594, "c": 5.584}, "sites": [["La", "4a", 0, 0.0524, 0], ["La", "4a", 0, 0.2021, 0.4176], ["Ti", "4a", 0, 0.337, 0.4587], ["Ti", "4a", 0, 0.4391, 0.9979], ["O", "4a", 0, 0.0497, 0.5283], ["O", "4a", 0, 0.1535, 1.0007], ["O", "4a", 0, 0.2805, 0.6738], ["O", "4a", 0, 0.2977, 0.194], ["O", "4a", 0, 0.3829, 0.8102], ["O", "4a", 0, 0.4077, 0.3177], ["O", "4a", 0, 0.4889, 0.7384]], "relaxed_in": "r²SCAN", "starting_structure": "a calculated one from the Materials Project"}, "ground_state": {"method": "r²SCAN", "program": "dft", "energy_above_hull_meV_per_atom": 6, "magnetic_order": "none"}, "notes_on_the_results": {"notes": ["Miller's ratio is the powder's d over the cube of the mean linear susceptibility. The run bounds its own numerical error at 0.11 pm/V in an entry of d.", "The remaining notes are on the crystal's structure and ground state.", "The crystal lies 6 meV per atom above another structure of this formula, a measured one (COD 1001022) in space group P2_1."]}, "run_times": {"this_property": ["r²SCAN DFPT Raman tensors and χ⁽²⁾ with their ground state (22 atoms, 15 k-points, 120-point k-mesh for the field's response in a reduced basis): 35 min on 16 vCPUs (AMD EPYC)."]}}